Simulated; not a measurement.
{"property": "XPS core-level shifts at a defect", "host": "α-Al₂O₃", "formula": "Al2O3", "space_group": "R-3c", "defect": "Hf on a site of Al next to a vacancy of O", "symbol": "Hf_Al–v_O(-3)", "charge": -3, "series": ["Core-level shifts of Hf in α-Al₂O₃", "Core-level shifts of the host's atoms around a guest on a site of Al next to a vacancy of O in α-Al₂O₃"], "method": "Every value is calculated by DFT, and not measured, in the plane-wave PAW program VASP 6.6.1. The cell has 190 sites, on a lattice from r²SCAN in our DFT code, with one mean-value k-point, a cutoff of 410 eV and the PAW files Al_GW, Hf_sv_GW and O. The start is the lowest state of this charge in an earlier search of many sites, shapes and spins, in r²SCAN and HSE06. Its relaxation is in the meta-GGA r²SCAN, as a closed shell. That state's bonds, charges and core levels are used to choose at most three atoms, within 5.5 Å of the defect. On that structure, r²SCAN, the screened hybrid HSE06 and the GGA PBEsol give each one's binding energy as the difference of two total energies (ΔSCF), without and with a whole core hole. Its electron leaves the cell, the valence electrons relax, and the atoms and the other core electrons are held. The hole has no spin, and there is no spin–orbit coupling. Such an energy holds a constant of the PAW file, so only its shift is given, from a reference in the same supercell. Our own code aligns each cell with the perfect one by its far atoms' core levels, and takes out the potential of a charged defect's images, as Kumagai and Oba's point charges (Phys. Rev. B 89, 195205) in the crystal's calculated static permittivity. Bader charges are from critic2, with the smooth valence density summed in the whole density's basins, so they can differ from all-electron ones. The warm-ups start from neutral atoms' density, which in a charged cell draws a harmless warning from VASP's mixer (BRMIX).", "definitions": "A positive shift is to a higher binding energy. It's that between two peaks of one sample, with one Fermi level, in the limit of few defects. A defect that moves the Fermi level also moves all the peaks together, which isn't counted. A charged defect's own potential is counted, with no screening by free carriers or by a nearby defect of the other sign. The initial-state part is from the Kohn–Sham core level in the ground state, and the screening part is the rest, which is negative where the electrons screen the hole better than at the reference. The final state is the one that an SCF with a closed shell reached, and there are no satellites, widths or intensities. Few atoms lie beside a dilute defect, so a shift doesn't show that its peak could be seen. A small v is a vacancy.", "lab_check": "This method missed its lab check, whose mark was a mean miss of 25%. On 36 shifts of a host's atom with one or two known bonds changed, r²SCAN's mean miss was 0.63 eV, or 56% of the measured shifts' mean size (59% in HSE06 and 52% in PBEsol). Of the 34 that were measured at 0.3 eV or more, it gave 33 the right sign and 1 almost no shift, but it gave the smaller shift of Si–H in silicon the wrong sign. All are lines of O, C, Si, Ge or As, so no metal's line was checked, and none was measured at a lone defect in a bulk crystal. They are of the same bond at a surface, at an interface or in a film, where its strain, screening and charge differ. Our shift was too large in 13 of the 14 where our defect was charged (mostly O–H), and too small in 15 of the 22 where it was neutral. On 6 shifts between two forms of a guest, mostly in heavily doped or implanted samples, r²SCAN's mean miss was 2.55 eV (89%), with every sign right. Most of that miss is from two shifts in SiO₂ between forms of opposite charge, which it made about 2.5 times too large.", "known_error": "In our tests in r²SCAN, a cell about twice as large moved 35 shifts at 16 charged defects by a mean 0.02 eV (1.5% of their mean size) and at most 0.08, and 12 shifts at 6 neutral ones by a mean 0.04 eV (6%) and at most 0.15, at a deep defect in silicon. A cutoff of 600 eV with harder PAW files for the light elements moved 20 shifts by a mean 0.01 eV (0.7%). Like atoms' core levels in the perfect cells differ by up to 0.04 eV, and mostly by under 0.01, so a shift of under 0.1 eV means little. Searching 61 defects again, with three times the random moves, found a lower state at 7 of their 183 stable charges (4%).", "notes": ["In our tests on a few gas molecules, this PAW file for Hf, with its frozen core, made Hf 4f shifts from the HfO₂ molecule's line about 0.3 eV (19%) larger than all-electron ΔSCF's in PySCF.", "In our tests on a few gas molecules, the frozen core of this PAW file for Al put two Al 2p shifts a mean 0.15 eV (12%) off all-electron ΔSCF's in PySCF."], "lines": [{"line": "Hf 4f", "atom": "Hf1", "which": "the defect's own Hf", "neighbours_in_r²SCAN": "5 O at 2.10 to 2.35 Å and 3 Al at 2.51 to 2.56 Å", "Bader_charge_in_r²SCAN_e": 1.18, "against": "the line of Hf_Al(+1) in the same crystal", "shift_eV": {"r²SCAN": -6.24, "HSE06": -6.3, "PBEsol": -5.69}, "agreement_between_methods": "The three methods agree on the sign. They span 0.61 eV, or 10% of their mean size.", "parts_in_r²SCAN_eV": {"initial_state": -5.35, "screening": -0.89}, "alignment_and_images_included_in_r²SCAN_eV": -1.39, "reference_sites_in_r²SCAN": [{"neighbours": "6 O at 1.97 to 2.12 Å", "Bader_charge_e": 2.6}]}, {"line": "Al 2p", "atom": "Al2", "which": "the Al whose bonds the defect changes most, or one of several such, which is on or near a site of its own, 1.3 Å from the nearest part of the defect", "neighbours_in_r²SCAN": "3 O at 1.93 to 2.35 Å and 1 Hf at 2.51 Å", "Bader_charge_in_r²SCAN_e": 1.52, "against": "the line of Al in the perfect crystal", "shift_eV": {"r²SCAN": -3.91, "HSE06": -3.74, "PBEsol": -3.6}, "agreement_between_methods": "The three methods agree on the sign. They span 0.31 eV, or 8% of their mean size.", "parts_in_r²SCAN_eV": {"initial_state": -3.06, "screening": -0.85}, "alignment_and_images_included_in_r²SCAN_eV": -0.95, "reference_sites_in_r²SCAN": [{"neighbours": "6 O at 1.86 to 1.97 Å", "Bader_charge_e": 2.51}]}, {"line": "O 1s", "atom": "O8", "which": "the O whose bonds the defect changes most, or one of several such, which is on or near a site of its own, 2.2 Å from the nearest part of the defect", "neighbours_in_r²SCAN": "2 Al at 1.74 to 1.80 Å and 1 Hf at 2.17 Å", "Bader_charge_in_r²SCAN_e": -1.61, "against": "the line of O in the perfect crystal", "shift_eV": {"r²SCAN": -2.47, "HSE06": -2.45, "PBEsol": -2.34}, "agreement_between_methods": "The three methods agree on the sign. They span 0.13 eV, or 5% of their mean size.", "parts_in_r²SCAN_eV": {"initial_state": -2.12, "screening": -0.35}, "alignment_and_images_included_in_r²SCAN_eV": -0.94, "reference_sites_in_r²SCAN": [{"neighbours": "4 Al at 1.86 to 1.97 Å", "Bader_charge_e": -1.67}]}], "structure_in_r²SCAN": {"shape": "One Hf lies 0.41 Å from a 6-fold site of Al, with 5 O at 2.10 to 2.35 Å and 3 Al at 2.51 to 2.56 Å. A 4-fold site of O is empty, 1.56 Å from the Hf. Of the host's other atoms, these have drawn together: Al–Al from 3.22 to 2.66 Å. Of the host's other atoms, these have drawn apart: O–Al from 1.97 to 2.80 Å and O–Al from 1.97 to 2.58 Å.", "largest_force_eV_per_Å": 0.02, "triplet_above_the_closed_shell_at_this_structure_and_k_point_eV": 1.18, "nearest_and_most_shifted_atoms": {"columns": "atom, x, y and z (Å from the defect's middle), Bader charge (e), and initial-state shift (eV; Al 2p, Hf 4f and O 1s) from its own site in the perfect crystal, or for one of the defect's own atoms from its reference", "rows": ["Hf1 0.585 0.019 -0.518 +1.18 -5.35", "Al2 -1.294 -1.039 0.759 +1.52 -3.06", "Al3 -1.533 1.429 -0.212 +1.55 -2.47", "Al4 0.747 -0.090 2.033 +1.71 -2.60", "O5 -0.110 1.519 -1.814 -1.61 -1.89", "O6 1.783 1.405 0.581 -1.61 -1.87", "O7 0.154 -1.679 -1.781 -1.64 -1.67", "O8 1.787 -1.480 0.482 -1.61 -2.12", "O9 2.621 0.127 -1.680 -1.63 -1.63", "O10 -2.226 -0.094 2.692 -1.68 -1.35", "Al11 0.868 -2.800 -0.328 +2.50 -1.23", "O12 0.162 1.527 2.780 -1.71 -1.04", "O13 0.040 -1.452 2.923 -1.67 -2.04", "O14 -3.189 -1.255 0.487 -1.70 -0.99", "O15 -3.246 1.286 0.506 -1.70 -1.00", "O16 -2.395 0.113 -1.854 -1.70 -1.68", "O17 -2.265 -2.717 2.782 -1.65 -1.82"]}, "references": {"Hf_Al(+1)": "One Hf lies on a 6-fold site of Al, with 6 O at 1.97 to 2.12 Å."}, "primitive_cell_Å": ["-4.7596 0.0000 0.0000", "2.3798 -4.1219 0.0000", "-2.3798 1.3740 4.3321"], "supercell_matrix": [[-2, -3, -1], [0, 2, -1], [3, 0, -1]], "nearest_image_Å": 12.7}, "run_times": ["r²SCAN relaxation in VASP, with core levels and a triplet's single point, 2 runs (189 to 190 atoms): 558 to 764 s each on 16 vCPUs (AMD EPYC).", "r²SCAN relaxation of the perfect cell in VASP, with core levels and Bader charges (190 atoms): 284 s on 16 vCPUs (AMD EPYC).", "r²SCAN single point in VASP, and its Bader charges in critic2, 3 runs (189 to 190 atoms): 192 to 267 s each on 16 vCPUs (AMD EPYC).", "r²SCAN single points without a core hole and with each, in VASP, from a semilocal warm-up, 4 runs (189 to 190 atoms): 305 to 891 s each on 16 vCPUs (AMD EPYC, Intel Xeon).", "HSE06 single point without a core hole, in VASP, from a semilocal warm-up, 3 runs (189 to 190 atoms): 979 to 1,500 s each on 16 vCPUs (AMD EPYC).", "HSE06 single point with a core hole, in VASP, from a semilocal warm-up, 6 runs (189 to 190 atoms): 894 to 2,475 s each on 16 vCPUs (AMD EPYC, Intel Xeon).", "PBEsol single points without a core hole and with each, in VASP, from a semilocal warm-up, 4 runs (189 to 190 atoms): 177 to 425 s each on 16 vCPUs (AMD EPYC, Intel Xeon).", "PBEsol single point without a core hole, in VASP, from a semilocal warm-up (190 atoms): 63 s on 16 vCPUs (Intel Xeon)."]}